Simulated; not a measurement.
{"formula": "Cu2HgGeS4", "space_group": "I-42m", "property": "lattice thermal conductivity", "of": {"temperature_K": 300}, "method": {"name": "the phonons' Boltzmann equation with three-phonon, four-phonon and isotope scattering, and wave-like tunnelling between branches, on forces from r²SCAN", "program": "The DFT code, phono3py 4.13 and FourPhonon 1.3, with our own scripts for the force constants", "known_error": "In our test of r²SCAN near 300 K on 44 crystals that are bonded in three dimensions, it lay typically 13% above single crystals' measured values and 50% above polycrystals', and one in ten was off by a factor of 2."}, "notes": ["The conductivity is a mean over directions, for the perfect lattice as it is at 0 K, whether or not that survives to this temperature.", "The force constants were fitted to the forces in 140 randomly displaced supercells, with Born charges found by perturbation theory with r²SCAN.", "The strongest bonds set the cubic forces' share, which says little of a loosely held atom.", "The carriers' medians are weighted by the heat that each mode carries, and that of the free path needn't be the product of the other two. These medians follow whichever modes still carry the heat, so more scattering can raise them.", "Branches are counted from the lowest at each wavevector.", "The phonons' mesh has 1,210 wavevectors, and a listed mode's share of the heat is that of all its equivalent wavevectors together. The modes nearest Γ also stand for the longer waves that the mesh misses, so their shares, and those of the lowest frequencies, depend on the mesh. The four-phonon rates are sampled at random, so the lifetime and share of a mode that is scattered mostly that way can be far off.", "Tunnelling between branches is in the conductivity, and is left out of the shares of the heat and of the medians. Tunnelling isn't calculated again for any figure in grains, with one isotope or without four-phonon scattering.", "The grains' walls are taken to scatter every phonon.", "Wavevectors q are in the reciprocal axes of the conventional cell.", "The values leave out spin–orbit coupling.", "The remaining notes are on the crystal's structure and ground state.", "The ground state's two gaps alone don't show whether spin–orbit coupling has inverted the bands.", "r²SCAN puts Cu's and Ag's filled d levels too high, so such a compound's gap is typically 0.6 to 1.1 eV too narrow, and can close."], "structure": {"cell": {"a": 5.507, "c": 10.494}, "sites": [["Cu", "4d", 0, 0.5, 0.25], ["Hg", "2a", 0, 0, 0], ["Ge", "2b", 0, 0, 0.5], ["S", "8i", 0.2251, 0.2251, 0.365]], "relaxed_in": "r²SCAN", "starting_structure": "a measured one from the Crystallography Open Database"}, "values": {"conductivity_W_per_m_K": 1.7, "conductivity_by_axis_W_per_m_K": {"a": 2.0, "b": 2.0, "c": 1.1}, "isotopically_pure_conductivity_W_per_m_K": 1.7, "conductivity_in_100_nm_grains_W_per_m_K": 1.1, "lattice_thermal_diffusivity_mm2_per_s": 0.88, "isochoric_heat_capacity_MJ_per_m3_K": 1.9, "heat_carriers": {"median_free_path_nm": 55, "median_speed_km_per_s": 1.8, "median_lifetime_ps": 22, "percent_of_heat_capacity_that_carries_half_the_heat": 0.29}, "frequency_below_which_heat_is_carried_cm-1": {"50%": 26, "90%": 88}, "percent_of_heat_by_frequency_cm-1": {"0 to 20": 25, "20 to 40": 41, "40 to 60": 9, "60 to 80": 12, "80 to 100": 5, "100 to 120": 2, "over 120": 5}, "percent_of_heat_by_branch": {"1": 22, "2": 26, "3": 22, "4": 7, "5": 6, "6": 4, "7 to 24": 13}, "modes_that_carry_the_most_heat": [{"branch": 3, "at": "q = (1/11, 0, 0)", "equivalent_wavevectors": 4, "frequency_cm-1": 23, "speed_km_per_s": 4.1, "lifetime_ps": 68, "percent_of_heat": 10.7}, {"branch": 2, "at": "q = (1/11, 0, 0)", "equivalent_wavevectors": 4, "frequency_cm-1": 15, "speed_km_per_s": 2.4, "lifetime_ps": 180, "percent_of_heat": 10.2}, {"branch": 1, "at": "q = (1/11, 0, 1/5)", "equivalent_wavevectors": 8, "frequency_cm-1": 14, "speed_km_per_s": 1.6, "lifetime_ps": 88, "percent_of_heat": 3.9}, {"branch": 1, "at": "q = (1/11, 0, 0)", "equivalent_wavevectors": 4, "frequency_cm-1": 13, "speed_km_per_s": 2.4, "lifetime_ps": 62, "percent_of_heat": 3.2}, {"branch": 3, "at": "q = (1/11, 0, 1/5)", "equivalent_wavevectors": 8, "frequency_cm-1": 33, "speed_km_per_s": 2.8, "lifetime_ps": 20, "percent_of_heat": 2.9}, {"branch": 2, "at": "q = (1/11, 0, 1/5)", "equivalent_wavevectors": 8, "frequency_cm-1": 22, "speed_km_per_s": 2.2, "lifetime_ps": 31, "percent_of_heat": 2.9}, {"branch": 3, "at": "q = (0, 0, 1/5)", "equivalent_wavevectors": 2, "frequency_cm-1": 25, "speed_km_per_s": 3.5, "lifetime_ps": 40, "percent_of_heat": 2.8}, {"branch": 2, "at": "q = (1/11, 1/11, 1/5)", "equivalent_wavevectors": 8, "frequency_cm-1": 19, "speed_km_per_s": 1.7, "lifetime_ps": 58, "percent_of_heat": 2.6}], "heat_capacity_weighted_anharmonic_linewidth_percent_of_frequency": 3.6, "cubic_forces_at_classical_thermal_displacements_percent_of_harmonic": 23, "four_phonon_percent_of_heat_carrying_phonons_scattering": 31, "tunnelling_percent_of_conductivity": 7}, "ground_state": {"method": "r²SCAN", "program": "dft", "energy_above_hull_meV_per_atom": 0, "magnetic_order": "none"}, "notes_on_the_results": {"notes": ["The conductivity would be 54% higher without four-phonon scattering, and 1% lower in the relaxation-time approximation.", "Our own correction for the longest sound waves, which phono3py's mesh samples poorly, gives 16% of the conductivity.", "A separate calculation of its harmonic spectrum, by frozen waves, found no imaginary mode at its own wavevectors."]}, "run_times": {"this_property": ["Drawing of randomly displaced supercells: 1 s on 4 vCPUs (AMD EPYC).", "r²SCAN single point, 68 runs: from 9 s (40 atoms, 9 k-points) to 32 s (40 atoms, 12 k-points) on 16 vCPUs, summing to 19 min.", "r²SCAN single point, 76 runs: from 16 s (24 atoms, 12 k-points) to 1.8 min (32 atoms, 12 k-points) on 4 vCPUs, summing to 59 min.", "r²SCAN DFPT permittivity and Born charges with their ground state (8 atoms, 245 k-points, 2,400-point k-mesh for the field's response in a reduced basis): 20 min on 16 vCPUs (AMD EPYC).", "phono3py and FourPhonon, phonon Boltzmann transport with three-phonon scattering and randomly sampled four-phonon processes, after a fit of force constants to given forces (8 atoms, 1,210 three-phonon q-points): 3.2 min on 16 vCPUs (AMD EPYC).", "Together these used 15 vCPU-hours."]}}